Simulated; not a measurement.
{"formula": "Ni2InGeO6", "space_group": "P1", "property": "altermagnetism and spin splitting", "method": {"name": "r²SCAN+U (U = 2.4 eV on Ni)", "program": "dft", "known_error": "Its classing of a given order agreed with a second analysis for all 137 antiferromagnets in our tests, so it is as sure as the calculated order and structure."}, "notes": ["The remaining notes are on the crystal's structure and ground state.", "In our tests on oxides of divalent Mn or Ni, the gap in r²SCAN with a U was mostly too narrow, by up to 1.8 eV.", "r²SCAN+U can choose the wrong magnetic order, or give one to a crystal that really has none."], "values": {"is_altermagnet": false, "largest_spin_moment_within_a_sphere_μB": 1.63}, "structure": {"cell": {"a": 4.993, "b": 5.043, "c": 5.401, "alpha": 62.63, "beta": 89.74, "gamma": 61.43}, "sites": [["Ni", "1a", 0, 0, 0], ["Ni", "1a", 0.4922, 0.0226, 0.4655], ["In", "1a", 0.2086, 0.5864, 0.6138], ["Ge", "1a", 0.6927, 0.6116, 0.0723], ["O", "1a", 0.0703, 0.1508, 0.253], ["O", "1a", 0.2958, 0.0766, 0.7996], ["O", "1a", 0.425, 0.506, 0.2722], ["O", "1a", 0.6251, 0.5116, 0.7882], ["O", "1a", 0.7895, 0.8068, 0.2593], ["O", "1a", 0.8809, 0.8331, 0.798]], "relaxed_in": "r²SCAN+U (U = 2.4 eV on Ni)", "starting_structure": "a calculated one from the Alexandria database"}, "ground_state": {"method": "r²SCAN+U", "program": "dft", "energy_above_hull_meV_per_atom": 76, "magnetic_order": "antiferromagnetic"}, "notes_on_the_results": {"notes": ["In the calculated order, spins are parallel out to 3.60 Å, and opposed in all of the Ni1–Ni2 pairs at 3.71 Å and in none at 3.78 Å. An element's sites are numbered as they come in the structure. The real crystal's pattern can be another.", "It isn't an altermagnet, since a translation takes one spin's atoms to the other's, which makes the two spins' bands the same at every k-point. None of the orders that were searched is one."]}}